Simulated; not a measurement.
{"material": "amorphous In₁₂Se₈₈", "family": "infrared chalcogenide glasses", "design": {"base": "Se", "second": "In", "second_percent": 12, "third": null, "third_percent": 0, "fourth": null, "fourth_percent": 0}, "nominal_atomic_percent": {"In": 12.0, "Se": 88.0}, "method": "A learned potential (a NEP) made 4 melts of about 100 atoms at 1400 K. The DFT code then cooled them on r²SCAN+rVV10's own forces, from 1200 to 300 K at 14 K/ps under 0.3 GPa, at Γ, with large-core PAW datasets, a cutoff of 300 eV, a smearing of 0.15 eV, steps of 10 fs and a loose convergence of the electrons. It then relaxed the atoms and the volume at 0 K, with its usual datasets. The load was chosen to bring six trial glasses near their measured densities when a learned potential cooled them. So fast a quench leaves more disorder than a real glass has, and the composition may really crystallise or unmix. The DFT code calculated the cells in r²SCAN+rVV10 at Γ, without spin. A cell counts as relaxed if no force is over 0.15 eV/Å. A learned potential proposes how the ions follow a strain or a field, and directions in which it slides are pinned. That can leave one cell's modulus a fifth too high. The moduli are Voigt's averages, an upper bound. Neighbours are counted within 0.4 Å of the sum of their covalent radii but not across four-membered rings, and their means are over the atoms. The mean bond length averages each kind of bond's median. The formation energy is from the elements' crystals, in the same build and at the same cutoff but on their own k-meshes, with no correction. The electrons' responses are plain r²SCAN's. ε∞ and the Born charges are by perturbation theory, on a shifted 2×2×2 mesh. The spectrum is the DFT code's, of independent electrons on a 2×2×2 mesh, with the empty bands raised by HSE06's shift. Tauc's line is fitted where α is 100,000 to 400,000 per cm. The index is at 1550 nm, from that spectrum alone. The index leaves out the defects' absorption, below the Tauc gap or under 0.25 eV in r²SCAN. From that cut up to the foot of the range of Tauc's fit, or to 0.2 eV above the cut if that is higher, ε₂ is capped by a curve of Tauc's form, (1 − cut/E)², which is scaled to meet the spectrum there, so that ε₂ falls to zero with no step. That shape is a choice. The index's standard error holds the cut and the cap still. A nearly gapless cell's index can be a fifth from the others'. The gap between a cell's HSE06 levels is left out where its gap at Γ in r²SCAN+rVV10 is under 0.25 eV, as such a cell may have a lower state with spin. In plain r²SCAN the mean gap of the cells whose HSE06 gaps are given is 1.16 eV at Γ, but 1.10 eV on the spectrum's mesh, so a gap at Γ can overstate a cell's band gap.", "check_against_measurements": "None of these values has been checked against measurements.", "density_g_per_cm3": {"mean": 4.536, "standard_error": 0.04, "cells": 4}, "youngs_modulus_gpa": null, "refractive_index": {"mean": 2.694, "standard_error": 0.03, "cells": 4}, "static_dielectric_constant": {"mean": 10.911, "standard_error": 0.265, "cells": 3}, "tauc_gap_ev": {"mean": 1.446, "standard_error": 0.047, "cells": 4}, "mean_coordination": {"mean": 2.405, "standard_error": 0.032, "cells": 4}, "mean_bond_length_angstrom": {"mean": 2.476, "standard_error": 0.007, "cells": 4}, "formation_energy_ev_per_atom": {"mean": -0.094, "standard_error": 0.003, "cells": 4}, "reuss_lower_bound_on_youngs_modulus_gpa": null, "neighbours": {"In": {"Se": {"number": 4.188, "median_distance_angstrom": 2.636}}, "Se": {"In": {"number": 0.571, "median_distance_angstrom": 2.636}, "Se": {"number": 1.591, "median_distance_angstrom": 2.36}}}, "spectrum": {"note": "Near and below the gap it includes the defect states that so fast a quench leaves. There one cell's transition can dominate, and so coarse a mesh can exaggerate it.", "photon_energy_ev": [0.4, 0.9, 1.4, 1.9, 2.4, 2.9, 3.4, 3.9, 4.4], "epsilon_2": [0.0, 0.773, 0.19, 1.263, 4.417, 6.665, 8.201, 8.234, 7.681]}, "each_cells_hse06_gap_between_levels_at_gamma_ev": [1.741, null, 1.567, 1.78], "hse06_shift_of_the_spectrum_ev": 0.524, "each_cells_refractive_index": [2.613, 2.713, 2.759, 2.688], "notes_on_the_results": {"why_null": "Values of youngs_modulus_gpa and reuss_lower_bound_on_youngs_modulus_gpa that aren't known to be sound are left out.", "remarks": ["Cell 2 gave no response to a field. Its gap in r²SCAN is under 0.25 eV, at Γ or on a 2×2×2 mesh, which is too narrow for a response to a field.", "HSE06's highest filled and lowest empty levels at Γ may be a defect's.", "HSE06's shift is how much further apart it puts the six levels on each side of the gap, on average, than r²SCAN does.", "Tauc's line is fitted to the cells' mean r²SCAN spectrum of independent electrons, raised by HSE06's shift, where α is 100,000 to 400,000 cm⁻¹.", "The cells that have a spectrum have a mean density of 4.536 g/cm³.", "The index depends on the place and the shape of its cut. With a linear ramp from 0.2 eV below the cut to 0.2 eV above it, in place of the cap, it would be 2.696."]}, "run_times": ["melt and quench on a learned NEP in LAMMPS, and an anneal on PET-MAD-S 1.6, of which only 4 hot melts are used here, 6 runs (100 atoms): 1,015 to 1,211 s each on 4 vCPUs (AMD EPYC).", "r²SCAN+rVV10 dynamics in the DFT code, for one of a quench's four stages, 16 runs (100 atoms): 167 to 252 s each on one H100.", "r²SCAN+rVV10 relaxation, 4 runs (100 atoms): 157 to 282 s each on 8 vCPUs (AMD EPYC, Intel Xeon).", "r²SCAN optical spectrum and HSE06 levels in the DFT code, 4 runs (100 atoms): 115 to 415 s each on 16 vCPUs (AMD EPYC, Intel Xeon).", "r²SCAN+rVV10 elastic constants in the DFT code, with the ions' moves proposed by the learned potential PET-MAD-S 1.6, 4 runs (100 atoms): 204 to 325 s each on 16 vCPUs (AMD EPYC, Intel Xeon).", "r²SCAN response to a field in the DFT code, 3 runs (100 atoms): 20 to 25 s each on one H100.", "r²SCAN+rVV10 force constants in the DFT code, along moves proposed by the learned potential PET-MAD-S 1.6, 3 runs (100 atoms): 130 to 229 s each on 16 vCPUs (AMD EPYC, Intel Xeon)."]}